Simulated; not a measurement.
{"material": "amorphous Y₀.₈Pr₀.₂O₁.₅ on Si", "family": "amorphous insulators on silicon, germanium and other cubic channels", "design": {"channel": "Si", "host": "Y", "guest": "Pr", "share": 0.2, "nitrogen": 0}, "what": "one periodic stack of amorphous Y₀.₈Pr₀.₂O₁.₅ and Si(001), with two interfaces", "formula": "Pr9Y35O82Si88", "method": "A stack is periodic, with two abrupt interfaces on Si(001), and has no native oxide, interlayer, hydrogen or fixed charge. The insulator has just enough extra anions to take the electrons of the faces' cut bonds. The insulator was melted and quenched between the faces by the learned potential PET-MAD, with every mass set to 25 u, under restraints that keep the channel whole, its back bonds free of anions, the anions apart and the film unpolarised. Then r²SCAN relaxed it for up to about eight steps at one k-point, with the channel's inner planes held, and lined up the two sides by the potentials at their atoms. The insulator's edges are medians over 6 cells of the glass alone, which PET-MAD quenched and r²SCAN relaxed. They are from PBE0 with 1/ε∞ of exact exchange, in one snapshot of PET-MAD's zero-point and 300 K vibrations. The channel's edges are HSE06's at r²SCAN's lattice, with the valence edge raised as spin–orbit coupling raises r²SCAN's. The code is our DFT code, but for the channel's lattice and spin–orbit shift and the glass's ε∞, which are VASP's.", "check_against_measurements": {"summary": "This method failed its check, against internal photoemission from one group on 12 channels and photoemission from seven groups on silicon. Between channels, a change in the insulator's conduction edge over the channel's valence edge was 0.68 eV off (root mean square), where 0.5 was allowed and predicting no change gives 0.70. A change of insulator was 0.69 eV off for electrons, against 0.64, and 0.87 for holes, against 0.92. Without silica, both were about twice as far off as predicting no change. Against internal photoemission, the conduction edges of insulators other than silica lay 0.5 eV too low on silicon, on average, and 0.5 eV too high on germanium. Barriers for holes were 0.7 eV too high on average, and Al₂O₃'s and HfO₂'s on silicon 0.9 to 2.3 eV too high. Nine of the alloy channels weren't compared, SiGe among them. The channel's gap, which the barrier for electrons subtracts, is unchecked, as are the density, the permittivity and the bonds.", "properties": {}}, "known_limit": "Where our DFT code holds a lanthanide's 4f shell in the core, it uses pslibrary's PAW files with an added f projector. That projector was set by agreement with VASP, so a repeat in VASP isn't wholly independent.", "caveats": ["The potential feels no long-range field, and it sets where the ions near the interface end up, and so the interface's dipole. Melting eight pairs again in r²SCAN moved their mean barriers by up to 0.7 eV, and the standard errors leave that out.", "A stack has a gap if r²SCAN gives it over 0.3 eV at its one k-point. The others are averaged in, and the mean is unsound if they are the majority.", "The learned potential treated Pr as La. DFT has Pr with its 4f shell in the core, so the edges leave out any 4f levels.", "By our own rule, a cell is partly crystallised if its cations' strongest Bragg peak is over half a perfect crystal's. Glassy ones have 0.15 to 0.4 of it, and some lie between.", "The hybrid's gaps of these glasses can miss those of real films by about 2 eV either way. Silica's is 9.9 eV against a measured 8.9 (Afanas'ev and Stesmans, 2000)."], "against_photoemission": "This very pair wasn't compared. In the check's Y₂O₃ on Si, the insulator's conduction edge over the channel's valence edge is 0.13 eV below the median of 2 series of measurements (whose values span 0.4 eV), and the barrier for holes is 0.14 eV below the median of 2 series of measurements (whose values span 0.8 eV). This design may miss by another amount.", "this_stack": {"electron_barrier_ev": 1.873, "hole_barrier_ev": 2.442, "r2scan_gap_at_one_k_point_ev": 1.209}, "mean_of_all_stacks": {"electron_barrier_ev": 1.777, "hole_barrier_ev": 2.537, "percent_with_a_gap": 90.0}, "partly_crystallised": false, "strongest_bragg_peak_of_the_cations": 0.279, "mean_atom_of_the_channel_faces": {"bonds_to_insulator_anions": 2.0, "bonds_to_insulator_cations": 0.0, "bonds_along_the_face": 0.0, "share_with_under_four_bonds": 0.0}, "largest_force_left_ev_angstrom": 0.11, "quench_ps": 13.8, "structure_from_learned_potential": {"lattice_angstrom": [[10.88, 0.0, 0.0], [0.0, 10.88, 0.0], [0.0, 0.0, 32.489]], "sites_fractional": [["Si", 0.0117, 0.0265, 0.4284], ["Si", 0.229, 0.2303, 0.4186], ["Si", 0.0125, 0.5292, 0.4121], ["Si", 0.219, 0.7357, 0.4229], ["Si", 0.5231, 0.0076, 0.4193], ["Si", 0.7206, 0.2243, 0.4224], ["Si", 0.4926, 0.5306, 0.4159], ["Si", 0.716, 0.7285, 0.4183], ["Si", 0.1237, 0.3755, 0.3774], ["Si", 0.373, 0.1184, 0.3786], ["Si", 0.1152, 0.8832, 0.3823], ["Si", 0.3595, 0.6377, 0.3744], ["Si", 0.6138, 0.3748, 0.3818], ["Si", 0.8725, 0.126, 0.381], ["Si", 0.6279, 0.8771, 0.3752], ["Si", 0.8645, 0.6311, 0.3741], ["Si", 0.9957, 0.2499, 0.3363], ["Si", 0.2473, 0.9951, 0.3366], ["Si", 0.9987, 0.7564, 0.3359], ["Si", 0.2477, 0.4985, 0.3344], ["Si", 0.4962, 0.2491, 0.3367], ["Si", 0.7554, 0.0021, 0.3353], ["Si", 0.4976, 0.7538, 0.3342], ["Si", 0.7436, 0.4935, 0.3361], ["Si", 0.125, 0.125, 0.293], ["Si", 0.375, 0.375, 0.293], ["Si", 0.125, 0.625, 0.293], ["Si", 0.375, 0.875, 0.293], ["Si", 0.625, 0.125, 0.293], ["Si", 0.875, 0.375, 0.293], ["Si", 0.625, 0.625, 0.293], ["Si", 0.875, 0.875, 0.293], ["Si", 0.0, 0.0, 0.2512], ["Si", 0.25, 0.25, 0.2512], ["Si", 0.0, 0.5, 0.2512], ["Si", 0.25, 0.75, 0.2512], ["Si", 0.5, 0.0, 0.2512], ["Si", 0.75, 0.25, 0.2512], ["Si", 0.5, 0.5, 0.2512], ["Si", 0.75, 0.75, 0.2512], ["Si", 0.125, 0.375, 0.2093], ["Si", 0.375, 0.125, 0.2093], ["Si", 0.125, 0.875, 0.2093], ["Si", 0.375, 0.625, 0.2093], ["Si", 0.625, 0.375, 0.2093], ["Si", 0.875, 0.125, 0.2093], ["Si", 0.625, 0.875, 0.2093], ["Si", 0.875, 0.625, 0.2093], ["Si", 0.0, 0.25, 0.1674], ["Si", 0.25, 0.0, 0.1674], ["Si", 0.0, 0.75, 0.1674], ["Si", 0.25, 0.5, 0.1674], ["Si", 0.5, 0.25, 0.1674], ["Si", 0.75, 0.0, 0.1674], ["Si", 0.5, 0.75, 0.1674], ["Si", 0.75, 0.5, 0.1674], ["Si", 0.125, 0.125, 0.1256], ["Si", 0.375, 0.375, 0.1256], ["Si", 0.125, 0.625, 0.1256], ["Si", 0.375, 0.875, 0.1256], ["Si", 0.625, 0.125, 0.1256], ["Si", 0.875, 0.375, 0.1256], ["Si", 0.625, 0.625, 0.1256], ["Si", 0.875, 0.875, 0.1256], ["Si", 0.0044, 0.9977, 0.0826], ["Si", 0.2493, 0.2522, 0.0821], ["Si", 0.9989, 0.502, 0.0837], ["Si", 0.2531, 0.7478, 0.0831], ["Si", 0.5003, 0.0015, 0.0829], ["Si", 0.7588, 0.2433, 0.0849], ["Si", 0.4976, 0.5044, 0.0825], ["Si", 0.7507, 0.7481, 0.0818], ["Si", 0.1284, 0.3866, 0.041], ["Si", 0.3757, 0.1278, 0.0395], ["Si", 0.1295, 0.8721, 0.0408], ["Si", 0.3764, 0.6298, 0.0374], ["Si", 0.6339, 0.3746, 0.0473], ["Si", 0.8901, 0.1281, 0.0398], ["Si", 0.6258, 0.8758, 0.0402], ["Si", 0.8785, 0.624, 0.0388], ["Si", 0.9939, 0.2796, 0.9976], ["Si", 0.2675, 0.9812, 0.9982], ["Si", 0.0235, 0.7341, 0.9967], ["Si", 0.2298, 0.5262, 0.9951], ["Si", 0.5333, 0.2399, 0.0045], ["Si", 0.7441, 0.0187, 0.0017], ["Si", 0.4793, 0.7792, 0.9954], ["Si", 0.7692, 0.4681, 0.0016], ["Y", 0.2963, 0.4466, 0.508], ["O", 0.0452, 0.3682, 0.6099], ["O", 0.2811, 0.458, 0.9551], ["O", 0.1705, 0.0301, 0.5391], ["Y", 0.7422, 0.6763, 0.6555], ["O", 0.1773, 0.7716, 0.6066], ["O", 0.3369, 0.2764, 0.5406], ["O", 0.8188, 0.8127, 0.8768], ["O", 0.9479, 0.5523, 0.8882], ["O", 0.9966, 0.3195, 0.7116], ["Y", 0.4587, 0.1583, 0.845], ["Pr", 0.3453, 0.0886, 0.4993], ["O", 0.4519, 0.0902, 0.9136], ["O", 0.6581, 0.6036, 0.8804], ["Y", 0.6433, 0.1301, 0.9229], ["O", 0.9411, 0.1204, 0.8703], ["Pr", 0.3801, 0.6564, 0.6029], ["O", 0.1258, 0.1282, 0.4364], ["Y", 0.5505, 0.9239, 0.5874], ["O", 0.3701, 0.8784, 0.9815], ["O", 0.2709, 0.771, 0.4687], ["O", 0.5616, 0.6339, 0.6974], ["O", 0.242, 0.1282, 0.8758], ["Pr", 0.7467, 0.7124, 0.9366], ["O", 0.4613, 0.4445, 0.766], ["Y", 0.5765, 0.4389, 0.9066], ["O", 0.231, 0.6072, 0.5472], ["O", 0.0028, 0.7806, 0.5366], ["O", 0.292, 0.5361, 0.6573], ["O", 0.7924, 0.4817, 0.6257], ["Y", 0.2053, 0.8159, 0.5411], ["O", 0.9184, 0.972, 0.7], ["Y", 0.1922, 0.6714, 0.76], ["O", 0.6187, 0.7077, 0.5993], ["Y", 0.4968, 0.2408, 0.7463], ["Y", 0.1493, 0.2306, 0.5686], ["O", 0.4746, 0.9334, 0.4592], ["O", 0.9353, 0.4948, 0.4531], ["O", 0.5345, 0.0941, 0.6243], ["Y", 0.6477, 0.5341, 0.7573], ["O", 0.7592, 0.7639, 0.4645], ["O", 0.9278, 0.7333, 0.6358], ["O", 0.8601, 0.536, 0.5354], ["Y", 0.9503, 0.9394, 0.9043], ["O", 0.6031, 0.2029, 0.8001], ["O", 0.8045, 0.4557, 0.7985], ["Y", 0.9933, 0.4089, 0.7771], ["O", 0.1249, 0.8553, 0.8835], ["O", 0.8749, 0.3697, 0.9838], ["O", 0.5112, 0.4465, 0.6138], ["Y", 0.5005, 0.8308, 0.7009], ["O", 0.4204, 0.3492, 0.872], ["Pr", 0.8773, 0.8005, 0.7469], ["O", 0.635, 0.1272, 0.9943], ["O", 0.3748, 0.2823, 0.6923], ["Y", 0.8196, 0.6147, 0.8381], ["O", 0.3328, 0.2032, 0.7922], ["Y", 0.6527, 0.5247, 0.5696], ["Y", 0.4712, 0.4611, 0.6801], ["Y", 0.3071, 0.4211, 0.8089], ["O", 0.6983, 0.5118, 0.9606], ["O", 0.4904, 0.5771, 0.534], ["O", 0.7044, 0.7059, 0.7894], ["O", 0.6577, 0.0484, 0.8639], ["Y", 0.8161, 0.3869, 0.6883], ["O", 0.4108, 0.5261, 0.4574], ["Y", 0.7003, 0.141, 0.5212], ["O", 0.618, 0.117, 0.4386], ["O", 0.7473, 0.9915, 0.5653], ["O", 0.513, 0.2965, 0.9585], ["O", 0.4088, 0.955, 0.8338], ["Y", 0.3036, 0.9523, 0.8965], ["O", 0.4201, 0.8684, 0.6417], ["Y", 0.9512, 0.983, 0.5481], ["O", 0.5415, 0.7392, 0.9529], ["Y", 0.1044, 0.1555, 0.8284], ["O", 0.1041, 0.6364, 0.4342], ["O", 0.6358, 0.3661, 0.7129], ["O", 0.1105, 0.3717, 0.5192], ["Y", 0.3162, 0.9815, 0.771], ["O", 0.778, 0.9893, 0.9531], ["O", 0.1786, 0.4714, 0.7537], ["Pr", 0.9344, 0.3454, 0.8983], ["O", 0.9566, 0.7969, 0.9577], ["Pr", 0.1808, 0.364, 0.6727], ["O", 0.6927, 0.8622, 0.6774], ["O", 0.9762, 0.0001, 0.6134], ["Pr", 0.2946, 0.2496, 0.9327], ["O", 0.3018, 0.2778, 0.4585], ["O", 0.7774, 0.2618, 0.4669], ["O", 0.1233, 0.019, 0.7797], ["Y", 0.4793, 0.2542, 0.5885], ["O", 0.8114, 0.5784, 0.7141], ["O", 0.0973, 0.36, 0.8361], ["Y", 0.3614, 0.0825, 0.6634], ["O", 0.6786, 0.3075, 0.5583], ["O", 0.3505, 0.7967, 0.7481], ["Pr", 0.0261, 0.606, 0.5928], ["Y", 0.8007, 0.0122, 0.6469], ["O", 0.4552, 0.0358, 0.7238], ["O", 0.9488, 0.2098, 0.7846], ["Y", 0.0282, 0.1097, 0.728], ["Y", 0.0768, 0.8705, 0.6586], ["O", 0.4108, 0.8363, 0.5438], ["O", 0.9188, 0.1932, 0.5435], ["O", 0.7202, 0.3015, 0.8961], ["O", 0.957, 0.9793, 0.4712], ["O", 0.7725, 0.9572, 0.7907], ["Y", 0.7821, 0.1385, 0.8175], ["O", 0.5164, 0.0944, 0.5387], ["O", 0.0559, 0.2549, 0.9528], ["O", 0.2809, 0.2184, 0.6189], ["O", 0.2563, 0.6116, 0.8256], ["O", 0.0678, 0.7624, 0.7181], ["Y", 0.9241, 0.3634, 0.5026], ["Y", 0.8527, 0.3012, 0.5985], ["Y", 0.9179, 0.6765, 0.4893], ["O", 0.2139, 0.0357, 0.9557], ["O", 0.8064, 0.2101, 0.6525], ["O", 0.0025, 0.6695, 0.8044], ["O", 0.1259, 0.6311, 0.9811], ["Y", 0.4664, 0.7243, 0.4894], ["Pr", 0.6303, 0.8648, 0.8313], ["O", 0.5963, 0.6382, 0.4303], ["Y", 0.106, 0.6617, 0.8627], ["O", 0.1787, 0.0389, 0.6887]]}, "structure_after_r2scan": {"lattice_angstrom": [[10.88, 0.0, 0.0], [0.0, 10.88, 0.0], [0.0, 0.0, 32.489]], "sites_fractional": [["Si", 0.0118, 0.0243, 0.4279], ["Si", 0.2313, 0.2258, 0.4186], ["Si", 0.0138, 0.5246, 0.4119], ["Si", 0.2205, 0.7306, 0.4232], ["Si", 0.5207, 0.0045, 0.4189], ["Si", 0.7202, 0.2198, 0.4227], ["Si", 0.4938, 0.5273, 0.4152], ["Si", 0.7171, 0.7257, 0.4188], ["Si", 0.1268, 0.373, 0.3775], ["Si", 0.3731, 0.1165, 0.3779], ["Si", 0.1174, 0.8805, 0.3829], ["Si", 0.3606, 0.635, 0.3742], ["Si", 0.6153, 0.3719, 0.3822], ["Si", 0.8724, 0.1245, 0.381], ["Si", 0.6283, 0.8743, 0.3755], ["Si", 0.8661, 0.6283, 0.3744], ["Si", 0.9959, 0.2491, 0.3363], ["Si", 0.2464, 0.9939, 0.3363], ["Si", 0.9992, 0.7556, 0.3361], ["Si", 0.2477, 0.4979, 0.334], ["Si", 0.4966, 0.2483, 0.3365], ["Si", 0.7546, 0.001, 0.3352], ["Si", 0.4975, 0.7525, 0.3341], ["Si", 0.7431, 0.4927, 0.336], ["Si", 0.125, 0.125, 0.293], ["Si", 0.375, 0.375, 0.293], ["Si", 0.125, 0.625, 0.293], ["Si", 0.375, 0.875, 0.293], ["Si", 0.625, 0.125, 0.293], ["Si", 0.875, 0.375, 0.293], ["Si", 0.625, 0.625, 0.293], ["Si", 0.875, 0.875, 0.293], ["Si", 0.0, 0.0, 0.2512], ["Si", 0.25, 0.25, 0.2512], ["Si", 0.0, 0.5, 0.2512], ["Si", 0.25, 0.75, 0.2512], ["Si", 0.5, 0.0, 0.2512], ["Si", 0.75, 0.25, 0.2512], ["Si", 0.5, 0.5, 0.2512], ["Si", 0.75, 0.75, 0.2512], ["Si", 0.125, 0.375, 0.2093], ["Si", 0.375, 0.125, 0.2093], ["Si", 0.125, 0.875, 0.2093], ["Si", 0.375, 0.625, 0.2093], ["Si", 0.625, 0.375, 0.2093], ["Si", 0.875, 0.125, 0.2093], ["Si", 0.625, 0.875, 0.2093], ["Si", 0.875, 0.625, 0.2093], ["Si", 0.0, 0.25, 0.1674], ["Si", 0.25, 0.0, 0.1674], ["Si", 0.0, 0.75, 0.1674], ["Si", 0.25, 0.5, 0.1674], ["Si", 0.5, 0.25, 0.1674], ["Si", 0.75, 0.0, 0.1674], ["Si", 0.5, 0.75, 0.1674], ["Si", 0.75, 0.5, 0.1674], ["Si", 0.125, 0.125, 0.1256], ["Si", 0.375, 0.375, 0.1256], ["Si", 0.125, 0.625, 0.1256], ["Si", 0.375, 0.875, 0.1256], ["Si", 0.625, 0.125, 0.1256], ["Si", 0.875, 0.375, 0.1256], ["Si", 0.625, 0.625, 0.1256], ["Si", 0.875, 0.875, 0.1256], ["Si", 0.0054, 0.9963, 0.0827], ["Si", 0.2508, 0.2505, 0.0824], ["Si", 0.0, 0.4998, 0.0839], ["Si", 0.2542, 0.7464, 0.0827], ["Si", 0.5015, 0.0005, 0.0834], ["Si", 0.7598, 0.2422, 0.0848], ["Si", 0.4993, 0.5027, 0.0826], ["Si", 0.752, 0.7463, 0.0822], ["Si", 0.1298, 0.3835, 0.0416], ["Si", 0.3769, 0.1258, 0.0399], ["Si", 0.1287, 0.8701, 0.0403], ["Si", 0.3785, 0.6263, 0.0372], ["Si", 0.6345, 0.3726, 0.0468], ["Si", 0.8916, 0.1263, 0.0396], ["Si", 0.6266, 0.8738, 0.0413], ["Si", 0.8785, 0.6207, 0.0392], ["Si", 0.997, 0.2775, 0.9977], ["Si", 0.2701, 0.9787, 0.9988], ["Si", 0.0242, 0.7272, 0.9972], ["Si", 0.2318, 0.5202, 0.9956], ["Si", 0.5351, 0.2352, 0.0044], ["Si", 0.7448, 0.0145, 0.0028], ["Si", 0.4824, 0.7773, 0.9965], ["Si", 0.7721, 0.464, 0.0014], ["Y", 0.3027, 0.4375, 0.5085], ["O", 0.0478, 0.364, 0.6106], ["O", 0.2819, 0.4492, 0.956], ["O", 0.1744, 0.0198, 0.5386], ["Y", 0.7448, 0.6654, 0.6539], ["O", 0.1807, 0.7568, 0.6062], ["O", 0.3383, 0.2657, 0.5413], ["O", 0.8226, 0.8018, 0.876], ["O", 0.9548, 0.5396, 0.8853], ["O", 0.9997, 0.3052, 0.712], ["Y", 0.4644, 0.144, 0.845], ["Pr", 0.3462, 0.0818, 0.4996], ["O", 0.4575, 0.0807, 0.9138], ["O", 0.6596, 0.5956, 0.8799], ["Y", 0.6488, 0.1216, 0.9228], ["O", 0.9448, 0.1101, 0.871], ["Pr", 0.3819, 0.6434, 0.6029], ["O", 0.1253, 0.1269, 0.436], ["Y", 0.5534, 0.9095, 0.5905], ["O", 0.3717, 0.8745, 0.9827], ["O", 0.2733, 0.762, 0.4693], ["O", 0.565, 0.6229, 0.6969], ["O", 0.2494, 0.1151, 0.8747], ["Pr", 0.7474, 0.706, 0.9359], ["O", 0.4652, 0.4313, 0.7673], ["Y", 0.5803, 0.4302, 0.9068], ["O", 0.2323, 0.5947, 0.548], ["O", 0.0068, 0.7685, 0.5355], ["O", 0.2942, 0.5247, 0.6589], ["O", 0.7869, 0.4688, 0.6262], ["Y", 0.2089, 0.8055, 0.5417], ["O", 0.9207, 0.9495, 0.6994], ["Y", 0.2021, 0.6533, 0.7578], ["O", 0.6164, 0.6917, 0.5984], ["Y", 0.4989, 0.2291, 0.7464], ["Y", 0.1508, 0.2223, 0.5689], ["O", 0.4707, 0.9319, 0.4591], ["O", 0.938, 0.4857, 0.453], ["O", 0.5288, 0.0823, 0.6251], ["Y", 0.6495, 0.5232, 0.7564], ["O", 0.7591, 0.7583, 0.4656], ["O", 0.9305, 0.7185, 0.6348], ["O", 0.8658, 0.5213, 0.5361], ["Y", 0.9525, 0.9288, 0.9046], ["O", 0.6073, 0.1849, 0.7991], ["O", 0.8089, 0.4422, 0.7968], ["Y", 0.9982, 0.3901, 0.7773], ["O", 0.1279, 0.8486, 0.8836], ["O", 0.8786, 0.3675, 0.9834], ["O", 0.5072, 0.4361, 0.6128], ["Y", 0.5032, 0.8197, 0.6996], ["O", 0.4234, 0.3362, 0.8724], ["Pr", 0.8861, 0.7784, 0.7483], ["O", 0.6376, 0.1239, 0.9942], ["O", 0.3777, 0.2707, 0.6922], ["Y", 0.8207, 0.5991, 0.8377], ["O", 0.338, 0.1887, 0.7924], ["Y", 0.6498, 0.5102, 0.5694], ["Y", 0.4739, 0.4491, 0.6793], ["Y", 0.3089, 0.4055, 0.8096], ["O", 0.7, 0.5076, 0.9604], ["O", 0.4883, 0.5625, 0.5332], ["O", 0.7073, 0.6917, 0.789], ["O", 0.6642, 0.0381, 0.8646], ["Y", 0.8203, 0.3761, 0.6886], ["O", 0.4119, 0.5196, 0.4567], ["Y", 0.701, 0.1296, 0.5222], ["O", 0.6172, 0.1126, 0.4375], ["O", 0.7523, 0.9842, 0.5676], ["O", 0.5121, 0.2899, 0.9583], ["O", 0.4182, 0.9392, 0.8342], ["Y", 0.3094, 0.9427, 0.8977], ["O", 0.4175, 0.8513, 0.6414], ["Y", 0.9562, 0.9738, 0.5472], ["O", 0.5465, 0.7419, 0.9536], ["Y", 0.1079, 0.1369, 0.8286], ["O", 0.1045, 0.6323, 0.4339], ["O", 0.639, 0.3545, 0.7126], ["O", 0.1149, 0.3635, 0.5197], ["Y", 0.322, 0.9667, 0.7714], ["O", 0.7793, 0.98, 0.9545], ["O", 0.1829, 0.4521, 0.7541], ["Pr", 0.9413, 0.3309, 0.8974], ["O", 0.9549, 0.7847, 0.9573], ["Pr", 0.1827, 0.351, 0.6727], ["O", 0.6851, 0.8553, 0.6687], ["O", 0.9863, 0.986, 0.6121], ["Pr", 0.3011, 0.242, 0.9311], ["O", 0.3059, 0.2685, 0.459], ["O", 0.7758, 0.2539, 0.4678], ["O", 0.1282, 0.0023, 0.7792], ["Y", 0.4796, 0.2409, 0.5888], ["O", 0.8151, 0.5712, 0.7134], ["O", 0.1005, 0.3409, 0.8365], ["Y", 0.3595, 0.0727, 0.6641], ["O", 0.6783, 0.2947, 0.5596], ["O", 0.3558, 0.7833, 0.7476], ["Pr", 0.0327, 0.5919, 0.5902], ["Y", 0.8101, 0.9999, 0.6448], ["O", 0.4562, 0.0229, 0.7236], ["O", 0.9536, 0.1921, 0.7846], ["Y", 0.028, 0.091, 0.7277], ["Y", 0.0802, 0.8515, 0.6585], ["O", 0.4144, 0.8213, 0.5453], ["O", 0.9241, 0.1847, 0.5441], ["O", 0.7257, 0.2951, 0.8969], ["O", 0.9573, 0.9794, 0.4712], ["O", 0.7817, 0.9422, 0.7902], ["Y", 0.7863, 0.1226, 0.8169], ["O", 0.5187, 0.0827, 0.5397], ["O", 0.0605, 0.2514, 0.9531], ["O", 0.2787, 0.2096, 0.6199], ["O", 0.2556, 0.5976, 0.8246], ["O", 0.0767, 0.7435, 0.7173], ["Y", 0.9301, 0.3511, 0.5018], ["Y", 0.8549, 0.294, 0.5983], ["Y", 0.916, 0.6646, 0.4898], ["O", 0.2203, 0.0338, 0.9557], ["O", 0.8155, 0.1988, 0.6522], ["O", 0.0011, 0.6625, 0.8029], ["O", 0.1285, 0.6262, 0.9819], ["Y", 0.4679, 0.7149, 0.49], ["Pr", 0.637, 0.852, 0.8316], ["O", 0.597, 0.6348, 0.4301], ["Y", 0.106, 0.6566, 0.8606], ["O", 0.1782, 0.0253, 0.6887]]}, "definitions": "The barrier for holes is the channel's valence edge less the insulator's, and that for electrons is the insulator's conduction edge less the channel's. By our own rule, the glass's valence edge passes over one filled level for every 20 anions, which in oxides usually puts it 0.2 to 0.7 eV under the highest, and with nitrogen can put it further. Its conduction edge passes over up to as many empty levels that are spread over fewer than ten atoms.", "run_times": ["r²SCAN and HSE06 on the channel's crystal in our DFT code (8 atoms): 26 s on 16 vCPUs (Intel Xeon).", "melt, quench and vibrations of the glass with PET-MAD, 6 runs (100 atoms): 2,038 to 2,684 s each on 4 vCPUs (AMD EPYC).", "r²SCAN relaxation of the glass in our DFT code, 6 runs (100 atoms): 202 to 702 s each on 16 vCPUs (AMD EPYC).", "levels of the glass in our DFT code, once with HSE06 and twice with dielectric-dependent PBE0, 6 runs (100 atoms): 234 to 413 s each on 16 vCPUs (AMD EPYC, Intel Xeon).", "melt and quench of the insulator on the channel with PET-MAD, 10 runs (214 atoms): 540 to 1,103 s each on 16 vCPUs (AMD EPYC, Intel Xeon).", "r²SCAN relaxation of the stack in our DFT code, 10 runs (214 atoms): 130 to 436 s each on 16 vCPUs (AMD EPYC, Intel Xeon)."]}